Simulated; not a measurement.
{"formula": "NaTbO2", "space_group": "I4_1/amd", "property": "band gap under pressure", "method": {"name": "r²SCAN, from cells of slightly less and more volume with the shape and atoms relaxed, at 0 K", "program": "our DFT code", "known_error": "In our tests of r²SCAN on nine mostly stiff crystals without moments, the gap's dE/d ln V was on average 1.0 eV from the measured one and its dE/dP 7 meV per GPa, though a soft crystal's error per GPa can be many times that; none of those tests used our PAW files with 4f in the core."}, "notes": ["The remaining notes are on the crystal's structure and ground state.", "Tb is calculated as trivalent, with its 4f electrons held in the core, so their moment and levels are left out. Its PAW file is pslibrary's, regenerated with an added f projector that was set by agreement with VASP.", "Tb's filled 4f level can really lie above the anions' bands, and narrow the gap greatly.", "The gap in r²SCAN is usually too narrow, unless a real 4f level lies inside it."], "caution": "Some of these results are doubtful; see the notes after them.", "values": {"gap_slope_with_pressure_meV_per_GPa": null, "gap_slope_with_log_volume_eV": null, "least_direct_gap_slope_with_log_volume_eV": null, "hydrostatic_bulk_modulus_GPa": 96.0}, "structure": {"origin_choice": 2, "cell": {"a": 4.612, "c": 10.349}, "sites": [["Na", "4a", 0, 0.75, 0.125], ["Tb", "4b", 0, 0.25, 0.375], ["O", "8e", 0, 0.25, 0.1529]], "relaxed_in": "r²SCAN", "starting_structure": "a calculated one from the Materials Project"}, "ground_state": {"method": "r²SCAN", "program": "our DFT code", "energy_above_hull_meV_per_atom": 0, "band_gap_eV": 4.73, "magnetic_order_without_4f_moments": "none"}, "notes_on_the_results": {"notes": ["With 2% less and more volume (steps of 0.02 in ln V), and the shape and atoms relaxed, the pressure changes by +1.98 and −1.86 GPa, which is a bulk modulus of 96.0 GPa. Each 1% of volume changes a by 0.14% and c by 0.71%.", "The r²SCAN gap changes by +86 meV when squeezed and by −171 meV when stretched. Those make no single slope. The squeezed side alone gives a dE/d ln V of −4.30 eV and the stretched side −8.54, and neither counts as a result.", "The least direct gap changes by +75 meV when squeezed and by −161 meV when stretched. Those make no single slope. The squeezed side alone gives a dE/d ln V of −3.77 eV and the stretched side −8.04, and neither counts as a result.", "The remaining notes are on the crystal's structure and ground state.", "Only estimates put some other structures of this formula higher, so one may still be lower. They rest on stored DFT results in VASP's r²SCAN, shifted by a fit to the scale of our DFT code's r²SCAN. Only the shift depends on structures that a learned potential relaxed."]}, "run_times": {"this_property": ["Our DFT code, r²SCAN relaxation in a fixed cell, 5 runs (8 atoms, 400 k-points): from 11 s (1 step) to 20 s (3 steps) on 4 vCPUs (AMD EPYC), summing to 79 s.", "Our DFT code, r²SCAN single point with band energies, 3 runs (8 atoms, 75 k-points, bands at 39 k-points): 7 to 8 s each on 4 vCPUs (AMD EPYC), summing to 22 s.", "Together these used 6.7 vCPU-minutes."]}}